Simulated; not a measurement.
{"formula": "BaSnO3", "space_group": "Pm-3m", "property": "sound speeds, the Debye temperature, and rough estimates of the thermal conductivity", "method": {"name": "Christoffel's equation for sound, starting from the crystal as relaxed in LDA", "program": "dft", "run_in": "LDA", "by_quantity": ["Debye temperature, longitudinal speed of sound, transverse speed of sound: LDA, from the elastic constants"], "in_general": "The elastic constants, from strained cells in the ground state's own method, give the speeds and the Debye temperature. Cahill's model gives the conductivity of a glass, and Slack's formula a rough one for the crystal, with no scattering calculated and the anharmonicity guessed from Poisson's ratio. In our test on 51 measured crystals, with r²SCAN's elastic constants, Slack's was typically off by a factor of 2.6, either way. The ground state's own program gives the stresses. Our own scripts fit the elastic constants to them, and apply the published formulas."}, "structure": {"cell": {"a": 4.083}, "sites": [["Ba", "1a", 0, 0, 0], ["Sn", "1b", 0.5, 0.5, 0.5], ["O", "3c", 0, 0.5, 0.5]], "relaxed_in": "LDA", "starting_structure": "a measured one from the Crystallography Open Database"}, "values": {"longitudinal_sound_speed_of_a_polycrystal_in_km/s": 6.4, "shear_sound_speed_of_a_polycrystal_in_km/s": 3.74, "Debye_mean_of_the_sound_speeds_in_km/s": 4.14, "highest_sound_speed_in_any_direction_in_km/s": 6.48, "lowest_sound_speed_in_any_direction_in_km/s": 3.67, "acoustic_impedance_of_a_polycrystal_in_MRayl": 47.5, "Debye_temperature_from_the_elastic_constants_in_K": 517, "least_lattice_thermal_conductivity_at_300_K_by_Cahill's_model_in_W/(m_K)": 1.14, "lattice_thermal_conductivity_at_300_K_by_Slack's_formula_in_W/(m_K)": 34.4}, "notes_on_the_results": {"notes": ["Sound, from the elastic constants by the DFT code's LDA: in a polycrystal 6.40 km/s lengthwise and 3.74 in shear, from a bulk modulus of 166 GPa, a shear modulus of 104 GPa and a density of 7.42 g/cm³. Its acoustic impedance is 47.5 MRayl.", "The three waves' speeds in km/s are 6.48, 3.67 and 3.67 along a. Over all directions they range from 3.67 to 6.48.", "Debye temperature: 517 K, from a mean speed of 4.14 km/s, which is over the single crystal's directions and weights the slowest waves most.", "Cahill's model gives 1.14 W/(m K) at 300 K for the conductivity that its lattice would have as a glass, which is roughly the least that it could have.", "Slack's formula gives 34 W/(m K) at 300 K, for 5 atoms in the primitive cell and a Grüneisen parameter of 1.46, which is only guessed from Poisson's ratio, 0.24. No scattering of phonons was calculated."]}, "run_times": {"this_calculation": ["LDA relaxation in a fixed cell for the elastic constants, 2 runs (5 atoms, 256 k-points, 1 step): 7 to 12 s each on 4 vCPUs (Intel Xeon)."]}}